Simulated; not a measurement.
{"property": "capture of carriers at a defect's level", "host": "monoclinic HfO₂", "formula": "HfO2", "space_group": "P2_1/c", "defect": "In on a site of Hf", "symbol": "In_Hf", "level": "(+1/0)", "series": ["Capture at the levels of In_Hf in monoclinic HfO₂", "Capture at the (+1/0) level of In_Hf in monoclinic HfO₂, alone and with a neighbouring defect", "Capture at the (+1/0) level of defects on a site of Hf in monoclinic HfO₂", "Capture at the (+1/0) level of In on a cation's site, in several hosts"], "method": "Every value is calculated by DFT, and not measured, in our plane-wave PAW DFT code. Each is under its method's name: the screened hybrid HSE06; DD-r²SCAN, which is r²SCAN with a share of 1/ε∞ = 0.22 of unscreened exact exchange; the middle-range hybrid HISS; or plain r²SCAN, whose gap is too narrow. The cell has 144 sites, on r²SCAN's lattice, with one mean-value k-point and smooth cutoffs centred on 510 eV (HSE06 and HISS) and 540 eV (DD-r²SCAN and r²SCAN). Each charge's start came from a search of many sites, shapes and spins in r²SCAN and HSE06, on an earlier build. HSE06 relaxed those starts. To find two states that a downhill path joins, one charge's structure is then given the other charge and relaxed. Each method relaxed both states at those spins, and followed each along the line through the minima, with closed shells kept unpolarised. Lower electronic states were searched for at both minima's structures, and not at the other points. The points take a looser SCF tolerance than the default, which moved a test's energy by under 0.2 meV. Where the carrier leaves its orbital on the defect, the difference of the two curves is extended as a straight line. Levels have Kumagai and Oba's correction (Phys. Rev. B 89, 195205), and count from that method's own band edges. The ions beyond the cell are added, as a second vibration that a point charge displaces, to the relaxation energies, Huang–Rhys factors, light, barriers and cross-sections. Cross-sections follow Alkauskas, Yan and Van de Walle (Phys. Rev. B 90, 075202), on each method's anharmonic curves. All take HSE06's electron–phonon coupling with the bands within 26 meV of the edge, uncorrected for the cell's charge, and a point charge's Sommerfeld factor at HSE06's harmonic mean mass. That analysis is by our own code. There is no spin–orbit coupling, dispersion term, vibrational entropy or narrowing of the gap by vibrations.", "lab_check": {"result": "This kind missed most of the marks that were set before it was compared with measurements. Only its levels passed. The figures are HSE06's, mostly for Si, Ge and GaN, and no gate oxide or silicon nitride was checked.", "levels": "Passed in HSE06 and DD-r²SCAN, and missed in the other two. 55 of 57 were found, and missed by 0.13 eV on average (10% of the gap), and by up to 0.67. DD-r²SCAN's missed by 0.13, HISS's by 0.18 and r²SCAN's by 0.28. Differences within a host missed by 0.14 eV, which is 90% of their mean size, though those over 0.2 eV had the right sign in 93% of pairs. The only three in oxides (Ga₂O₃ and ZnO) were all about 0.4 eV too shallow (34 to 71% of their depth). HSE06's gaps of GaN and AlN are 8% too narrow, and the other hybrids' 5 to 16% too wide. Oxides' gaps may be further off.", "relaxation_energies": "Missed. 20 were too large by 0.17 eV on average (53% of the measured mean), as an offset and not a factor, and the other hybrids' were larger still. In GaN about 0.07 eV of that comes from how the measured ones are defined. Changes within a host were good to 28%, and those over 0.1 eV had the right sign in 96% of pairs. Ten phonon energies were 37% too low, largely as they leave out the ions beyond the cell.", "light": "Missed. All 16 energies were too low, by 0.45 eV on average (17%; DD-r²SCAN's missed by 12% and HISS's by 11%) and by up to 1.3 in ZnO, though changes over 0.2 eV within a host all had the right sign. Ten widths in GaN were within 11% on average, but their order was unreliable.", "cross_sections": "Missed badly. 30 of 44 got a value. The 16 that release under three times their relaxation energy were off by a median factor of 10, and by up to 10⁵. The other 14 were off by a median factor of about 6,000, and by up to 10¹⁰ or more, nearly all too low, as were all 7 at attractive centres.", "barriers": "Missed. The cross-sections' own had a value for only 11, which missed by 0.02 eV on average, or as much as their size. Of the 16 classical barriers on the curves, 8 were under 0.1 eV, and the rest were 0.12 to 2.3 eV. So a high barrier or a small cross-section here doesn't show that the real capture is slow."}, "known_error": "A random sample, of 69 levels of 25 defects, was repeated in HSE06 in a cell about twice as large, at one k-point. In gaps over 2 eV the levels moved by 0.3% of the gap on average, the relaxation energies by 1.5% of their mean and the barriers by 5% of theirs. In narrower gaps those were 1.3%, 7% and 27%, the last mostly in a few cases. Cross-sections typically moved under twofold, but at worst by over 10⁵ (in Ge). By the later, fuller set of those repeats, about one in nine distances between the minima, and one in seven Huang–Rhys factors, moved by 10% or more. Searching 26 crossings in all coordinates changed their barriers by about 20% of their mean, and lowered 5 by over 0.1 eV. In a small cell, VASP's HSE06 repeated 172 sums of the two relaxation energies to 0.3% of their mean in the wider gaps, and to 0.5% in the narrower. In one more it ended in another electronic state, and was 55% higher. A barrier that rests on an extended curve is rough. Searching 61 defects again, with three times the random moves, found a lower state at 7 of their 183 stable charges (4%).", "definitions": "Q is the mass-weighted distance along the straight line from the higher charge's minimum (x = 0) to the lower's (x = 1). A charge's relaxation energy is its energy at the other's structure above its own minimum. Its phonon energy is from the cell's curvature along Q about that minimum, and its Huang–Rhys factor counts the phonons in its relaxation. A barrier on the curves is the least classical energy at which the two states meet, with the carrier at its band's edge. Tunnelling or a crossing off the line can make a real activation energy far lower, and a repulsive centre's field adds to it. Marcus's is (released − λ)²/4λ, for the mean relaxation energy λ, where the two are within twofold. A capture is inverted if it releases more than the final charge's relaxation energy. Light's energies are vertical ones, between the level and that band's edge. They're given where they lie in the gap and both charges keep the carrier on the defect, and don't show that it glows. A width is at half height, for a Gaussian. It takes one vibration along the line for all those in the cell, and so is narrower than they would give wherever soft and stiff ones both take part. A cross-section is for direct capture by many phonons alone, into one final structure, and is the coefficient over √(3kT/m), with the density-of-states mass. It leaves out capture through excited or hydrogen-like states, other vibrations, Auger capture and light, so a real one can be far larger. The carrier is taken to be in its band, though many oxides trap holes by themselves. A host's atom between the sites, with an empty site beside it, has sometimes just swung aside by about 1 Å, with its bonds whole. A small v is a vacancy.", "notes_with_values_in_HSE06_unless_they_name_another_method": ["In this host HSE06 traps a hole with no defect, about 0.11 eV from its band's edge. So a defect binds one only by as much as its level is deeper than that.", "Some of these results are doubtful; see the notes after them."], "band_gap_eV": {"HSE06": 5.72, "DD-r²SCAN": 6.58, "HISS": 6.58, "r²SCAN": 4.59}, "level_above_valence_band_eV": {"HSE06": 0.37, "DD-r²SCAN": 0.85, "HISS": 0.88}, "distance_between_the_minima_u½Å": {"HSE06": 3.2, "DD-r²SCAN": 3.33, "HISS": 3.45}, "longest_move_of_an_atom_Å": {"HSE06": 0.16, "DD-r²SCAN": 0.17, "HISS": 0.18}, "part_of_each_relaxation_energy_from_ions_beyond_the_cell_eV": 0.28, "states": [{"charge": 1, "net_spin_μB": 2, "structure_in_HSE06": "One In lies on a 7-fold site of Hf, with 7 O at 2.07 to 2.49 Å.", "relaxation_is_a_rough_one_from_an_extended_curve_in": "HSE06, DD-r²SCAN and HISS", "relaxation_energy_eV": {"HSE06": 1.02, "DD-r²SCAN": 1.11, "HISS": 1.32}, "phonon_energy_meV": {"HSE06": 25, "DD-r²SCAN": 26, "HISS": 27}, "Huang_Rhys_factor": {"HSE06": 33.0, "DD-r²SCAN": 35.0, "HISS": 42.0}}, {"charge": 0, "net_spin_μB": 1, "structure_in_HSE06": "One In lies on a 7-fold site of Hf, with 7 O at 2.08 to 2.49 Å.", "relaxation_energy_eV": {"HSE06": 1.18, "DD-r²SCAN": 1.26, "HISS": 1.37}, "phonon_energy_meV": {"HSE06": 28, "DD-r²SCAN": 29, "HISS": 29}, "Huang_Rhys_factor": {"HSE06": 35.0, "DD-r²SCAN": 38.0, "HISS": 41.0}}], "electron_capture": {"reaction": "In_Hf(+1) + e⁻ → In_Hf(0)", "centre": "attractive", "energy_released_eV": {"HSE06": 5.35, "DD-r²SCAN": 5.73, "HISS": 5.7}, "barrier_rests_on_an_extended_curve_in": "HSE06, DD-r²SCAN and HISS", "barrier_on_the_curves_eV": {"HSE06": "over 2.5", "DD-r²SCAN": "over 2.5", "HISS": "over 2.5"}, "Marcus's_barrier_eV": {"HSE06": "over 2.5", "DD-r²SCAN": "over 2.5", "HISS": "over 2.5"}, "emitted_light_eV": {"HSE06": 4.17, "DD-r²SCAN": 4.47, "HISS": 4.33}, "its_width_at_0_K_eV": {"HSE06": 0.5, "DD-r²SCAN": 0.51, "HISS": 0.53}, "doubts_on_the_cross_section": "In HSE06 the capture releases over three times its relaxation energy, where one vibration gives far too little, and other routes usually take over. An attractive centre often captures much faster through its hydrogen-like states.", "direct_multiphonon_cross_section_at_300_K_cm²": {"HSE06": "under 1e-24", "DD-r²SCAN": "under 1e-24", "HISS": "under 1e-24"}, "in_HSE06": {"coupling_eV_per_u½Å": 0.013, "coupling_taken_at": "In_Hf(+1)", "Sommerfeld_factor_at_300_K": 10.0}}, "hole_capture": {"reaction": "In_Hf(0) + h⁺ → In_Hf(+1)", "centre": "neutral", "energy_released_eV": {"HSE06": 0.37, "DD-r²SCAN": 0.85, "HISS": 0.88}, "barrier_rests_on_an_extended_curve_in": "HSE06, DD-r²SCAN and HISS", "barrier_on_the_curves_eV": {"DD-r²SCAN": 0.02, "HISS": 0.04}, "Marcus's_barrier_eV": {"HSE06": 0.12, "DD-r²SCAN": 0.02, "HISS": 0.04}, "absorbed_light_that_frees_the_carrier_eV": {"HSE06": 1.55, "DD-r²SCAN": 2.11, "HISS": 2.24}, "doubts_on_the_cross_section": "A value over 1.4e-14 cm² passes what s-wave scattering allows at 300 K, so it only shows that the capture is very fast.", "direct_multiphonon_cross_section_at_300_K_cm²": {"HSE06": 1.1e-15, "DD-r²SCAN": 4.6e-14, "HISS": 1.9e-14}, "its_range_among_the_hybrids_in_decades": 1.6, "in_HSE06": {"coupling_eV_per_u½Å": 0.047, "coupling_taken_at": "In_Hf(+1)", "Sommerfeld_factor_at_300_K": 1.0, "coefficient_at_300_K_cm³_per_s": 7.3e-09, "cross_section_cm²": {"150 K": 2.6e-16, "450 K": 2.2e-15}, "its_activation_energy_near_300_K_eV": 0.05}}, "agreement_between_methods": {"the_level_lies": {"in the gap's lower half": "HSE06, DD-r²SCAN and HISS"}, "the_lower_barrier_on_the_curves_is": {"the hole's": "HSE06, DD-r²SCAN and HISS"}, "the_electron's_capture_is": {"inverted": "HSE06, DD-r²SCAN and HISS"}, "the_hole's_capture_is": {"not inverted": "HSE06, DD-r²SCAN and HISS"}, "range_of_λ_among_the_hybrids_as_percent_of_its_mean": 20}, "atoms_in_HSE06": {"orbital_that_takes_the_carrier": "By Löwdin's projections at x = 0.5 and one k-point, which can make like atoms differ, it has 61% on O5 (mostly p), 10% on O9 (mostly p) and 5% on O8 (mostly p), and 5% on the half of the atoms that is furthest from the defect.", "bonds_and_near_distances_that_change_most_Å_from_+1_to_0": ["O5–Hf1 2.294 → 2.130", "Hf2–O5 2.139 → 2.018", "O5–In1 2.208 → 2.101", "O10–Hf2 2.163 → 2.261", "O11–Hf2 2.089 → 2.185", "O4–In1 2.180 → 2.257"], "columns": "atom | place at x = 0, in Å from the defect's middle | move to x = 1, in Å | moments at x = 0 and 1, in μB | Bader charges likewise", "nearest_atoms": ["In1 | 0.00 0.00 0.00 | -0.08 -0.06 0.04 | 0.02 0.01 | 2.04 2.04", "O1 | -1.87 0.84 -0.32 | 0.00 0.09 -0.05 | 0.07 0.03 | -1.31 -1.33", "O2 | 0.62 1.39 1.46 | -0.02 -0.02 0.00 | 0.00 0.00 | -1.38 -1.38", "O3 | 1.43 -1.28 -1.01 | 0.00 0.00 0.00 | 0.02 0.02 | -1.38 -1.38", "O4 | 1.04 1.47 -1.23 | -0.02 -0.02 0.01 | 0.00 0.00 | -1.38 -1.38", "O5 | -1.28 -1.70 0.60 | 0.04 0.00 0.08 | 0.78 0.02 | -0.83 -1.33", "O6 | 1.03 -1.21 1.68 | 0.07 -0.01 0.01 | 0.00 0.00 | -1.39 -1.39", "O7 | -0.85 -0.80 -2.20 | -0.01 0.00 0.00 | 0.58 0.59 | -0.98 -0.97", "Hf1 | -0.49 -2.34 2.66 | -0.02 0.04 -0.07 | 0.00 0.00 | 2.77 2.77", "O8 | -1.68 -0.80 3.26 | -0.01 0.00 0.07 | 0.03 0.00 | -1.35 -1.36", "Hf2 | -3.11 -2.79 0.42 | 0.15 0.06 0.01 | 0.00 0.00 | 2.76 2.77", "O9 | -1.77 -4.15 -0.29 | -0.04 -0.11 0.01 | 0.08 0.00 | -1.32 -1.36", "O10 | -4.14 -3.80 -1.19 | 0.02 0.02 -0.01 | 0.00 0.00 | -1.41 -1.41", "O11 | -4.59 -3.88 1.42 | 0.04 0.03 0.00 | 0.00 0.00 | -1.40 -1.41"]}, "curves_in_HSE06": {"columns": "x | Q in u½Å | the cell's energy in eV above its own minimum, of In_Hf(+1) | of In_Hf(0). Brackets mark a point that the curve leaves out, as one charge's electrons are changing their state there or before it, and a dash one that wasn't obtained.", "points": ["-1.78 | -5.69 | 2.588 | –", "-1.30 | -4.17 | 1.398 | –", "-0.86 | -2.74 | 0.603 | –", "-0.43 | -1.38 | 0.151 | (1.522)", "0.00 | 0.00 | 0.000 | 0.894", "0.25 | 0.80 | 0.048 | 0.519", "0.50 | 1.60 | 0.181 | 0.237", "0.75 | 2.40 | (0.349) | 0.061", "1.00 | 3.20 | (0.404) | 0.000", "1.38 | 4.43 | (0.551) | 0.150", "1.76 | 5.64 | (0.991) | 0.614", "2.13 | 6.83 | (1.765) | 1.415", "2.51 | 8.04 | (2.939) | 2.618"]}, "host_crystal": {"primitive_cell_Å": ["5.1136 0.0000 -0.0068", "0.0000 5.1816 0.0000", "-0.8647 0.0000 5.2237"], "supercell_matrix": [[-1, 2, -1], [1, 2, 1], [2, -1, -1]], "nearest_image_Å": 12.4, "means_over_directions_in_r²SCAN": {"optical_permittivity": 4.55, "static_permittivity": 17.6, "mean_longitudinal_optical_phonon_meV": 83}, "masses_of_one_band_and_valley_in_HSE06": {"electron": {"density_of_states": 1.6, "harmonic_mean": 1.3}, "hole": {"density_of_states": 3.1, "harmonic_mean": 2.7}}}, "notes_on_the_results": {"notes_with_values_in_HSE06_unless_they_name_another_method": ["The search for starts, in HSE06 or r²SCAN, met a state well under its own lowest In_Hf(+1), at this charge or another, in which the host had rearranged further or another defect had formed. That state wasn't taken as a start.", "The search for starts, in HSE06 or r²SCAN, met a state well under its own lowest In_Hf(0), at this charge or another, in which the host had rearranged further or another defect had formed. That state wasn't taken as a start.", "In r²SCAN a carrier spread over the cell on relaxing, so there are no values.", "With no defect, this host traps two holes in HSE06 as an O–O bond, and this level is little deeper than that, if at all. "]}, "run_times": ["HSE06 relaxation and search for lower electronic states in our DFT code, 3 runs (144 atoms): 44 to 49 s each on one H200.", "HSE06 in our DFT code: both charges' relaxations, the points of both curves, and the searches for lower electronic states (144 atoms): 320 s on one H200.", "HSE06 relaxation of the perfect supercell, and band edges in the primitive cell, in our DFT code (144 atoms): 19 s on one H200.", "HSE06 electron–phonon couplings with the band edges in our DFT code (144 atoms): 127 s on one H200.", "DD-r²SCAN in our DFT code: both charges' relaxations, the points of both curves, and the searches for lower electronic states (144 atoms): 468 s on one H200.", "DD-r²SCAN relaxation of the perfect supercell, and band edges in the primitive cell, in our DFT code (144 atoms): 17 s on one H200.", "HISS in our DFT code: both charges' relaxations, the points of both curves, and the searches for lower electronic states (144 atoms): 516 s on one H200.", "HISS relaxation of the perfect supercell, and band edges in the primitive cell, in our DFT code (144 atoms): 49 s on one H200.", "r²SCAN in our DFT code: both charges' relaxations, the points of both curves, and the searches for lower electronic states (144 atoms): 1,586 s on 32 vCPUs (AMD EPYC).", "r²SCAN relaxation of the perfect supercell, and band edges in the primitive cell, in our DFT code (144 atoms): 20 s on 32 vCPUs (AMD EPYC)."]}